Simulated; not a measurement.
{"formula": "Al2V2O7", "space_group": "C2/c", "property": "phonon spectrum", "method": {"name": "harmonic phonons by finite displacements in r²SCAN+U", "program": "The DFT code for the forces and phonopy 4.13 for the interpolation, with our own scripts for the force constants and sums", "known_error": "In our tests of r²SCAN on magnetic insulators, mostly with a U, the highest optical frequency at Γ, without any longitudinal shift, was typically 1% from the measured one and at worst 35% (17 crystals), and the entropy, which lacks the spins' part, up to 22% too low (4)."}, "notes": ["The force constants are from frozen waves at 6 distinct wavevectors, on a superlattice that is at least 10 Å across.", "The LO–TO splitting is from Born charges and ε∞ found by perturbation theory with PBEsol+U, on the crystal as relaxed in PBEsol+U, with a U of 2.4 eV on V, so the longitudinal modes and the highest frequency are less sure than the rest.", "The optical frequencies at Γ are without the shift of the longitudinal modes.", "The sums over the modes are given whether or not the crystal survives to each temperature, and leave out anharmonicity, thermal expansion and the spins' part.", "An instability between the calculated wavevectors could be missed, as could a weak one to a uniform strain.", "The Debye temperature is that of a Debye spectrum with the same mean frequency, and can lie far from the usual one, which rests on the sound waves.", "The dispersion's lines are in the reciprocal axes of the conventional cell, and run from Γ up to the wave that doubles the primitive cell. A point with * is interpolated, which is least sure for the lowest branches, and can make a real mode imaginary. At ζ = 0 the longitudinal modes have their shift for that direction.", "Wavevectors q are in the reciprocal axes of the conventional cell. After ≡ comes the shortest equivalent one.", "The remaining notes are on the crystal's structure and ground state.", "r²SCAN+U can choose the wrong magnetic order, or give one to a crystal that really has none.", "A U can give moments to a compound with one d electron that really has none, as it does the metal SrVO₃, and VO₂, whose ions really pair."], "caution": "The crystal's structure or ground state is in some doubt; see the notes after the results.", "structure": {"cell": {"a": 6.485, "b": 8.013, "c": 10.089, "beta": 106.77}, "sites": [["Al", "8f", 0.0521, 0.1713, 0.4861], ["V", "8f", 0.2353, 0.4753, 0.1984], ["O", "4e", 0, 0.5093, 0.25], ["O", "8f", 0.0496, 0.0282, 0.6267], ["O", "8f", 0.1686, 0.2943, 0.1059], ["O", "8f", 0.2243, 0.3368, 0.5905]], "relaxed_in": "r²SCAN+U (U = 1 eV on V)", "starting_structure": "a calculated one from the Alexandria database"}, "values": {"has_imaginary_modes": false, "highest_frequency_cm-1": 1007, "optical_frequencies_at_gamma_cm-1": [72, 92, 104, 112, 120, 137, 150, 177, 181, 194, 222, 225, 243, 246, 257, 260, 275, 282, 297, 305, 311, 320, 336, 346, 347, 367, 373, 380, 389, 397, 404, 408, 426, 429, 457, 465, 467, 502, 514, 520, 527, 553, 561, 591, 597, 599, 609, 623, 642, 652, 659, 661, 672, 715, 734, 735, 763, 818, 829, 837, 908, 929, 934], "highest_longitudinal_frequency_at_gamma_cm-1": 1007, "frequencies_at_zone_boundary_cm-1": {"q = (0, 0, 1/2)": [50, 50, 70, 70, 103, 103, 124, 124, 138, 138, 176, 176, 193, 193, 244, 244, 255, 255, 276, 276, 292, 292, 317, 317, 322, 322, 346, 346, 353, 353, 388, 388, 395, 395, 418, 418, 449, 449, 478, 478, 512, 512, 539, 539, 546, 546, 596, 596, 614, 614, 638, 638, 649, 649, 694, 694, 734, 734, 766, 766, 824, 824, 915, 915, 946, 946], "q = (1/2, 1/2, 1/2)": [57, 74, 99, 108, 114, 116, 120, 134, 151, 177, 188, 195, 214, 215, 219, 233, 244, 251, 255, 278, 288, 293, 304, 306, 335, 341, 351, 357, 366, 385, 387, 390, 397, 409, 410, 427, 436, 453, 455, 470, 496, 505, 521, 521, 546, 575, 603, 604, 614, 620, 624, 638, 650, 650, 676, 677, 696, 706, 737, 786, 803, 837, 877, 887, 915, 935], "q = (1/2, 1/2, 0)": [65, 71, 85, 90, 112, 116, 130, 140, 160, 172, 174, 180, 187, 217, 224, 232, 255, 271, 274, 281, 291, 300, 302, 315, 319, 347, 348, 359, 369, 373, 378, 395, 397, 403, 418, 418, 436, 441, 463, 478, 499, 501, 507, 519, 565, 573, 585, 606, 613, 620, 623, 644, 645, 652, 672, 694, 698, 732, 740, 752, 820, 829, 868, 898, 908, 936], "q = (1, 0, 1/2) ≡ (0, 1, 1/2)": [97, 97, 123, 123, 134, 134, 155, 155, 181, 181, 205, 205, 225, 225, 229, 229, 262, 262, 271, 271, 283, 283, 317, 317, 326, 326, 331, 331, 355, 355, 384, 384, 393, 393, 434, 434, 440, 440, 477, 477, 511, 511, 512, 512, 584, 584, 593, 593, 614, 614, 634, 634, 652, 652, 676, 676, 696, 696, 738, 738, 812, 812, 891, 891, 964, 964], "q = (1, 0, 0) ≡ (0, 1, 0)": [98, 107, 107, 108, 140, 147, 152, 160, 188, 193, 193, 197, 211, 211, 233, 240, 245, 250, 268, 292, 294, 297, 301, 311, 312, 324, 327, 357, 364, 365, 380, 393, 395, 408, 409, 419, 443, 453, 472, 486, 491, 494, 531, 531, 576, 583, 588, 601, 608, 617, 631, 641, 641, 659, 666, 684, 688, 703, 732, 752, 795, 832, 868, 899, 961, 974]}, "dispersion_cm-1": {"(ζ, 0, 0)": {"ζ = 0": [0, 0, 0, 72, 92, 104, 112, 120, 142, 150, 177, 181, 194, 225, 225, 243, 246, 257, 260, 275, 283, 297, 305, 311, 320, 336, 347, 349, 367, 373, 386, 389, 397, 404, 408, 426, 429, 457, 467, 481, 502, 514, 527, 535, 553, 577, 591, 597, 603, 623, 642, 652, 652, 659, 672, 701, 717, 734, 735, 763, 818, 829, 837, 908, 929, 934], "ζ = 1/2*": [58, 74, 92, 96, 108, 118, 126, 139, 152, 164, 172, 186, 197, 214, 214, 222, 244, 254, 265, 271, 302, 309, 313, 316, 321, 343, 352, 359, 366, 369, 388, 394, 398, 403, 410, 432, 450, 458, 464, 471, 486, 496, 501, 531, 573, 578, 582, 584, 613, 625, 638, 641, 658, 659, 672, 696, 700, 710, 742, 744, 798, 848, 868, 878, 923, 933], "ζ = 1": [98, 107, 107, 108, 140, 147, 152, 160, 188, 193, 193, 197, 211, 211, 233, 240, 245, 250, 268, 292, 294, 297, 301, 311, 312, 324, 327, 357, 364, 365, 380, 393, 395, 408, 409, 419, 443, 453, 472, 486, 491, 494, 531, 531, 576, 583, 588, 601, 608, 617, 631, 641, 641, 659, 666, 684, 688, 703, 732, 752, 795, 832, 868, 899, 961, 974]}, "(0, ζ, 0)": {"ζ = 0": [0, 0, 0, 72, 92, 104, 112, 120, 137, 150, 177, 181, 194, 222, 225, 243, 246, 257, 260, 282, 293, 297, 305, 311, 324, 336, 347, 350, 367, 373, 380, 389, 397, 404, 408, 429, 437, 457, 465, 485, 502, 516, 520, 527, 555, 561, 591, 597, 599, 609, 642, 652, 654, 661, 672, 690, 715, 734, 735, 818, 829, 837, 842, 908, 929, 1007], "ζ = 1/2*": [48, 82, 100, 106, 131, 138, 156, 162, 172, 173, 181, 185, 197, 212, 226, 230, 238, 251, 256, 266, 282, 292, 304, 315, 323, 335, 342, 348, 363, 364, 380, 392, 409, 414, 427, 428, 449, 450, 458, 466, 472, 507, 531, 538, 559, 580, 596, 602, 604, 622, 633, 641, 653, 662, 678, 686, 698, 727, 737, 746, 802, 836, 872, 922, 925, 997], "ζ = 1": [98, 107, 107, 108, 140, 147, 152, 160, 188, 193, 193, 197, 211, 211, 233, 240, 245, 250, 268, 292, 294, 297, 301, 311, 312, 324, 327, 357, 364, 365, 380, 393, 395, 408, 409, 419, 443, 453, 472, 486, 491, 494, 531, 531, 576, 583, 588, 601, 608, 617, 631, 641, 641, 659, 666, 684, 688, 703, 732, 752, 795, 832, 868, 899, 961, 974]}, "(0, 0, ζ)": {"ζ = 0": [0, 0, 0, 72, 92, 104, 112, 120, 141, 150, 177, 181, 203, 225, 243, 246, 249, 257, 260, 275, 282, 297, 305, 311, 320, 336, 347, 348, 367, 373, 382, 389, 397, 404, 408, 426, 429, 457, 467, 488, 502, 514, 520, 527, 553, 568, 591, 597, 609, 623, 633, 642, 652, 659, 672, 703, 734, 735, 763, 765, 818, 829, 908, 929, 934, 938], "ζ = 1/4*": [28, 36, 64, 74, 100, 100, 108, 114, 136, 159, 175, 175, 199, 209, 242, 246, 252, 258, 262, 282, 290, 294, 302, 312, 323, 334, 346, 347, 361, 362, 386, 387, 396, 399, 411, 425, 438, 454, 470, 486, 505, 520, 524, 530, 550, 562, 593, 597, 610, 620, 634, 642, 651, 651, 682, 701, 734, 735, 764, 766, 820, 827, 910, 921, 941, 942], "ζ = 1/2": [50, 50, 70, 70, 103, 103, 124, 124, 138, 138, 176, 176, 193, 193, 244, 244, 255, 255, 276, 276, 292, 292, 317, 317, 322, 322, 346, 346, 353, 353, 388, 388, 395, 395, 418, 418, 449, 449, 478, 478, 512, 512, 539, 539, 546, 546, 596, 596, 614, 614, 638, 638, 649, 649, 694, 694, 734, 734, 766, 766, 824, 824, 915, 915, 946, 946]}}, "density_of_states": {"bin_width_cm-1": 100, "percent_of_modes": [5, 14, 14, 17, 13, 9, 13, 6, 5, 4, 0]}, "mean_frequency_cm-1": 436, "mean_frequency_by_element_cm-1": {"Al": 430, "V": 345, "O": 464}, "debye_temperature_of_the_mean_frequency_K": 836, "widest_gap_cm-1": 0, "zero_point_energy_meV_per_atom": 81.1, "vibrational_free_energy_meV_per_atom": {"50 K": 81, "100 K": 80, "200 K": 73, "298 K": 60, "600 K": -13, "1000 K": -162}, "vibrational_entropy_J_per_K_mol_atoms": {"50 K": 0.8, "100 K": 3.4, "200 K": 9.7, "298 K": 15.7, "600 K": 29.8, "1000 K": 41.6}, "isochoric_heat_capacity_J_per_K_mol_atoms": {"50 K": 2.0, "100 K": 5.8, "200 K": 12.8, "298 K": 17.2, "600 K": 22.4, "1000 K": 23.9}, "isochoric_specific_heat_at_298_K_J_per_g_K": 0.707, "mean_on_site_force_constant_N_per_m": {"Al": 349, "V": 500, "O": 259}, "rms_displacement_along_one_axis_at_298_K_Å": {"Al": 0.073, "V": 0.079, "O": 0.095}, "rms_displacement_along_one_axis_at_0_K_Å": {"Al": 0.045, "V": 0.04, "O": 0.059}, "rms_displacement_by_axis_at_298_K_Å": {"Al": {"a": 0.075, "b": 0.072, "c": 0.074}, "V": {"a": 0.088, "b": 0.075, "c": 0.083}, "O": {"a": 0.093, "b": 0.094, "c": 0.1}}}, "ground_state": {"method": "r²SCAN+U", "program": "dft", "energy_above_hull_meV_per_atom": 84, "magnetic_order": "ferromagnetic", "kind_of_order_is_decided_in_this_method": false}, "notes_on_the_results": {"notes": ["The zone's boundary is listed only where a wave doubles the cell. The softest mode there has 46% of its kinetic energy on O, 31% on V and 23% on Al, and moves the atoms mostly along b.", "The spectrum has no gap wider than 6 cm⁻¹.", "The forces are those of its calculated ferromagnetic order at 0 K.", "The remaining notes are on the crystal's structure and ground state.", "The magnetic order is undecided, since the lowest states are too close to rank with confidence.", "The gap depends on the order: in r²SCAN+U and on the same k-points, another state, with opposed spins and no net moment, has a gap that is 0.19 eV wider."]}, "run_times": {"this_property": ["r²SCAN+U single point, 152 runs (spin-polarised): from 30 s (22 atoms, 240 k-points) to 6.6 min (44 atoms, 120 k-points) on 16 vCPUs, summing to 6.7 h.", "PBEsol+U single point, 4 runs (22 atoms, spin-polarised): from 9 s (24 k-points, light settings) to 17 s (45 k-points) on 4 vCPUs (AMD EPYC), summing to 51 s.", "PBEsol+U single point (22 atoms, 144 k-points, spin-polarised): 17 s on 16 vCPUs (AMD EPYC).", "PBEsol+U search for the lowest filling of the orbitals, 2 runs (22 atoms, 12 k-points, spin-polarised, light settings): 8 to 39 s each on 4 vCPUs (AMD EPYC).", "PBEsol+U relaxation (22 atoms, 45 k-points, spin-polarised, 6 steps): 11 s on 16 vCPUs (AMD EPYC).", "PBEsol+U single point with band energies, 2 runs (22 atoms, 144 k-points, spin-polarised): 16 s (bands at 45 k-points) and 38 s (bands at 153 k-points) on 16 vCPUs (AMD EPYC).", "PBEsol+U DFPT permittivity and Born charges with their ground state (22 atoms, 96 k-points, 256-point k-mesh for the field's response in a reduced basis, spin-polarised): 5.2 min on 16 vCPUs (AMD EPYC).", "phonopy, phonon spectrum and thermal properties from given force constants (22 atoms): 6 s on 4 vCPUs (AMD EPYC).", "phonopy, phonon density of states from given force constants (22 atoms): 3 s on 4 vCPUs (AMD EPYC).", "phonopy, phonon dispersion from given force constants (22 atoms): 2 s on 4 vCPUs (AMD EPYC).", "Together these used 109 vCPU-hours."]}}